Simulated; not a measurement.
{"formula": "GaIrO4", "space_group": "P2_1/c", "property": "altermagnetism and spin splitting", "method": {"name": "r²SCAN", "program": "dft", "known_error": "Its classing of a given order agreed with a second analysis for all 137 antiferromagnets in our tests, so it is as sure as the calculated order and structure."}, "notes": ["These values belong to the calculated collinear order, which may well not be the real one, and another order would have others.", "In the calculated order, spins are opposed in all of the Ir–Ir pairs at 3.52 Å and in none at 4.50 Å. The real crystal's pattern can be another.", "The values leave out spin–orbit coupling.", "The remaining notes are on the crystal's structure and ground state.", "Without a U, r²SCAN can turn an insulating oxide or halide with moments into a metal.", "The magnetic orders were compared without spin–orbit coupling, which is strong on Ir, and can change which is lowest.", "r²SCAN can give a metal moments that are too large, or that the real one lacks, and can choose the wrong order."], "caution": "The crystal's structure or ground state is in some doubt; see the notes after the results.", "structure": {"cell": {"a": 5.48, "b": 4.499, "c": 5.418, "beta": 111.61}, "sites": [["Ga", "2a", 0, 0, 0], ["Ir", "2d", 0.5, 0, 0.5], ["O", "4e", 0.1542, 0.1889, 0.346], ["O", "4e", 0.3511, 0.6998, 0.6557]], "relaxed_in": "r²SCAN", "starting_structure": "a calculated one from the Open Quantum Materials Database"}, "values": {"is_altermagnet": false, "largest_spin_moment_within_a_sphere_μB": 0.5, "best_other_order_less_best_altermagnet_meV_per_magnetic_atom": -6.6}, "ground_state": {"method": "r²SCAN", "program": "dft", "energy_above_hull_meV_per_atom": 0, "magnetic_order": "antiferromagnetic"}, "notes_on_the_results": {"notes": ["It isn't an altermagnet, since a translation takes one spin's atoms to the other's, which makes the two spins' bands the same at every k-point. Of the orders that were searched, the best altermagnet lies 6.6 meV per Ir higher. That compares the best order of each sort on the structure and k-points of the search's rougher runs, and so leaves out what each gains by relaxing.", "The remaining notes are on the crystal's structure and ground state.", "Spin–orbit coupling takes the ground state's density of states at the Fermi level from 0.09 to 0.14 per eV per atom.", "By the formula's charges, its Ir has four 5d electrons, and in an octahedron spin–orbit coupling usually leaves such an ion with no moment (J = 0). So the real crystal may well have no moments on Ir, and no order of them. In our tests K₂OsBr₆ and Ba₂YIrO₆ kept their moments even with the coupling, though both are really non-magnetic (Warzanowski et al., doi:10.1103/PhysRevB.108.125120, 2023; and Hammerath et al., arXiv:1707.06027, 2017)."]}}